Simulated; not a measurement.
{"formula": "Rb3Sc3US8", "space_group": "R-3m", "property": "band gap", "method": {"name": "HSE06, without phonons or spin–orbit coupling", "program": "dft", "known_error": "We have no test on such magnets, and in our tests on four magnetic dioxides of actinides HSE06 missed the measured gap by 0.3 eV on average."}, "notes": ["Whether the gap is direct is judged in the zone of the magnetic cell, which is twice as large as the crystal's primitive cell and folds its bands.", "Spin–orbit coupling, which is left out, splits a partly filled f shell, and may change this gap markedly.", "The remaining notes are on the crystal's structure and ground state.", "A partly filled 5f shell has several states in r²SCAN, and a calculation can end in one that is up to 0.1 eV per atom above the lowest, with another gap and another ranking of the magnetic orders.", "The ground state's moments on uranium are the spins alone, without the orbital moments that spin–orbit coupling brings. The real moments on uranium, and their order, may be quite different, or they may vanish.", "r²SCAN puts the filled 5f levels of uranium too high and the empty ones too low, so the real gap may be much wider than r²SCAN's.", "r²SCAN+rVV10 can choose the wrong magnetic order, or give one to a crystal that really has none."], "caution": "The crystal's structure or ground state is in some doubt; see the notes after the results.", "structure": {"cell": {"a": 7.686, "c": 22.988}, "sites": [["Rb", "9d", 0.5, 0, 0.5], ["Sc", "9e", 0.5, 0, 0], ["U", "3a", 0, 0, 0], ["S", "6c", 0, 0, 0.2726], ["S", "18h", 0.161, 0.839, 0.6046]], "relaxed_in": "r²SCAN+rVV10", "starting_structure": "a calculated one from the Alexandria database"}, "values": {"band_gap_eV": 2.38, "gap_type": "direct", "least_direct_gap_eV": 2.38, "band_gap_with_spin_orbit_eV": null}, "ground_state": {"method": "r²SCAN+rVV10", "program": "dft", "energy_above_hull_meV_per_atom": 4, "band_gap_eV": 0.82, "band_gap_with_spin_orbit_eV": 0.73, "magnetic_order": "antiferromagnetic"}, "notes_on_the_results": {"notes": ["HSE06 with spin–orbit coupling isn't set up here for magnets. The change that the coupling makes in r²SCAN+rVV10 would leave a gap of 2.28 eV, but what it does to this partly filled shell there needn't hold in HSE06.", "The remaining notes are on the crystal's structure and ground state.", "A distortion to a lower symmetry strains the crystal by up to 0.3%, which is averaged out in the structure that is given."]}, "run_times": {"this_property": ["HSE06 single point with band energies, 2 runs (30 atoms, 12 k-points, bands at 6 k-points, spin-polarised): 39 to 47 min each on 32 vCPUs (Intel Xeon).", "PBEsol+U single point, 2 runs (30 atoms, 4 k-points, spin-polarised): 35 s to 5.1 min each on 4 vCPUs (Intel Xeon).", "PBEsol+U search for the lowest filling of the orbitals (30 atoms, 4 k-points, spin-polarised, light settings): 15 min on 4 vCPUs (Intel Xeon).", "Together these used 47 vCPU-hours."]}}